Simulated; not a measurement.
{"formula": "La18Co28In3", "space_group": "I4/mmm", "property": "relaxed structure and formation energy", "method": {"name": "r²SCAN", "program": "dft", "known_error": "On magnetic metals in our tests, it missed measured formation enthalpies by 0.08 eV per atom and volumes by 2% on average. Its competing phases and elements may have used any of our builds. Put on one zero, their energies agreed within 0.13 meV per atom in nine of ten, but about one magnetic run in fifty ended in another state."}, "notes": ["A learned potential took the relaxation's first steps, and DFT finished it. No distortion of lower symmetry was looked for, except any that an order of spins or orbitals brings, so the crystal may be unstable against one.", "The hull is built from a list of measured and predicted phases of these elements, in the same method. Most of those were relaxed by a learned potential and then loosely by DFT, which in a few left the potential's cell as it was.", "In our tests the cohesive energies of 22 transition metals missed by 0.4 eV per atom on average, and a compound carries its elements' errors in proportion.", "The states at the Fermi level are averaged over about 0.1 eV.", "A label such as La1 counts that element's sites, in the structure's order.", "The formation energy is relative to double hcp La, ferromagnetic fcc Co (lower in r²SCAN than its usual form) and tetragonal In.", "Our list of phases has no other structure of this formula, so none was compared.", "r²SCAN puts the magnetic metals Cr, Fe and Co too low in energy beside many of their compounds, so one that has been made can seem unstable, most of all where that element is among its competing phases. In our tests, the formation energies of CoSb, Co₂P, Zr₂Co, HfCo₂, FeGe, FeSi and Cr₃Si lay about 0.1 to 0.2 eV per atom above measured ones, but those of Pt's alloys with Cr or Fe (CrPt₃, FePt, FePt₃ and Fe₃Pt) lay about as far below.", "r²SCAN can give a metal moments that are too large, or that the real one lacks, and can choose the wrong order."], "values": {"formation_energy_eV_per_atom": -0.097, "energy_above_hull_meV_per_atom": 33, "cohesive_energy_eV_per_atom": 4.39, "band_gap_eV": 0.0, "states_at_fermi_level_per_eV_per_atom": 0.61, "unenhanced_sommerfeld_coefficient_mJ_per_K2_per_mol_of_atoms": 1.43, "density_g_per_cm3": 7.42, "volume_Å3_per_atom": 20.52, "magnetic_order": "ferromagnetic", "kind_of_order_is_decided_in_this_method": true, "net_moment_μB_per_formula_unit": 34.77, "dimensions_of_bonding": 3, "is_polar": false, "nearest_neighbours_Å": {"Co–Co": 2.38, "La–Co": 2.95, "In–In": 3.17}, "neighbours": {"La1": "16 Co (4 at 3.14, 4 at 3.15 and 8 at 3.23 Å) and 4 La (2 at 3.77 and 2 at 3.96 Å)", "La2": "6 Co (2 at 2.96 and 4 at 2.98 Å), 5 La (4 at 3.47 and 1 at 3.77 Å) and 1 In at 3.47 Å [2 more Co at 3.69 Å]", "La3": "8 Co (4 at 3.01, 2 at 3.07 and 2 at 3.56 Å), 5 La (4 at 3.57 and 1 at 3.96 Å) and 2 In at 3.67 Å", "La4": "6 Co at 2.95 to 3.04 Å, 1 In at 3.46 Å and 5 La (2 at 3.47, 1 at 3.56 and 2 at 3.57 Å)", "Co1": "4 Co at 2.43 Å and 6 La (2 at 2.95, 2 at 3.02 and 2 at 3.56 Å)", "Co2": "6 Co (2 at 2.42, 2 at 2.47 and 2 at 2.88 Å) and 4 La at 2.96 to 3.15 Å", "Co3": "5 Co at 2.38 to 2.47 Å and 5 La at 2.98 to 3.23 Å", "In1": "2 In at 3.17 Å and 4 La at 3.47 Å", "In2": "2 In at 3.17 and 3.25 Å and 8 La (4 at 3.46 and 4 at 3.67 Å)"}, "lowest_mixture_of_other_formulas": [{"formula": "LaCo3", "space_group": "R-3m", "share_of_atoms": 0.694, "formation_energy_eV_per_atom": -0.036, "structure_is_from": "Alexandria"}, {"formula": "La8CoIn3", "space_group": "P6_3mc", "share_of_atoms": 0.245, "formation_energy_eV_per_atom": -0.41, "structure_is_by_analogy": true}, {"formula": "LaCo", "space_group": "P6_3/mmc", "share_of_atoms": 0.061, "formation_energy_eV_per_atom": -0.07, "structure_is_from": "our own calculations"}], "energy_above_that_mixture_meV_per_atom": 33}, "structure": {"cell": {"a": 14.485, "c": 9.585}, "sites": [["La", "4c", 0, 0.5, 0], ["La", "8i", 0.2395, 0, 0], ["La", "8j", 0.2731, 0.5, 0], ["La", "16m", 0.1634, 0.1634, 0.2381], ["Co", "8h", 0.2546, 0.2546, 0], ["Co", "16n", 0, 0.3594, 0.2504], ["Co", "32o", 0.1447, 0.3515, 0.376], ["In", "2a", 0, 0, 0], ["In", "4e", 0, 0, 0.3305]], "relaxed_in": "r²SCAN", "before_relaxation": {"source": "a calculated one from the Materials Project", "space_group": "I4/mmm", "cell": {"a": 14.36, "c": 9.544}, "sites": [["La", "4c", 0, 0.5, 0], ["La", "8i", 0.2491, 0, 0], ["La", "8j", 0.2627, 0.5, 0], ["La", "16m", 0.1653, 0.1653, 0.239], ["Co", "8h", 0.2556, 0.2556, 0], ["Co", "16n", 0, 0.3724, 0.2495], ["Co", "32o", 0.1457, 0.3505, 0.3755], ["In", "2a", 0, 0, 0], ["In", "4e", 0, 0, 0.3363]]}}, "notes_on_the_results": {"notes": ["The relaxed crystal is itself among the listed phases, one from the Materials Project, and the Materials Project or the COD lists a sample in its space group."]}, "run_times": {"relaxation_and_ground_state": ["The learned potential PET-OMat, first guess at the structure, which DFT may not use (49 atoms): 11 s on 4 vCPUs (AMD EPYC).", "r²SCAN single point (49 atoms, 3×3×3 k-mesh, spin-polarised): 2.2 min on 4 vCPUs (Intel Xeon 6975P-C).", "r²SCAN single point (49 atoms, 96 k-points, spin-polarised): 6 s on one H100 GPU.", "r²SCAN relaxation (49 atoms, 45 k-points, spin-polarised, 6 steps): 8 s on one H100 GPU.", "r²SCAN single point, 12 runs (49 atoms, light settings): from 62 s (45 k-points) to 7.7 min (45 k-points, spin-polarised) on 4 vCPUs, summing to 47 min.", "r²SCAN single point, 7 runs (spin-polarised): from 6 s (98 atoms, 24 k-points, light settings) to 13 s (98 atoms, 48 k-points) on one H100 GPU, summing to 58 s.", "r²SCAN single point (98 atoms, 24 k-points, spin-polarised, light settings): 43 s on 16 vCPUs (AMD EPYC).", "r²SCAN single point, with its SCF unconverged (49 atoms, 45 k-points, spin-polarised, light settings): 40 min on 16 vCPUs (Intel Xeon 6975P-C).", "r²SCAN single point (49 atoms, 45 k-points, spin-polarised, light settings): 31 min on 32 vCPUs (Intel Xeon).", "r²SCAN single point (49 atoms, 45 k-points, spin-polarised, light settings): 3.7 min on one H100 GPU.", "r²SCAN relaxation, 2 runs (spin-polarised): 7.7 min (49 atoms, 45 k-points, 9 steps) and 12 min (98 atoms, 24 k-points, 6 steps) on 16 vCPUs.", "r²SCAN single point with band energies (49 atoms, 96 k-points, bands at 36 k-points, spin-polarised): 9 s on one H100 GPU.", "Together these used 36 vCPU-hours and 5.0 min of an H100."]}}